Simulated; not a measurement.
{"formula": "Ra2Cd2P3", "space_group": "C2/m", "property": "orbital make-up of the electronic states", "method": {"name": "r²SCAN+rVV10, with Löwdin's projections of the states", "program": "our DFT code", "known_error": "In our tests on 61 crystals, our DFT code and VASP agreed within 0.05 eV on a centre and 1 point on a share nine times in ten, but another choice of orbitals often changes a share by 10 to 60% of itself, and typically moves a centre by 0.1 eV, or by 0.3 for an early metal's d and 0.7 for a metal's p."}, "notes": ["Our DFT code projects the states on free atoms' orbitals, made orthogonal by Löwdin's method, and our own script averages over energy, so counts and shares are approximate.", "A shell's centre is the mean energy of the middle 80% of its filled states, over all its element's atoms, and its marks are the means around their 10% and 90% points. Its count includes its share of the bonds, so a formally empty shell has one too.", "In our tests against measurement (in arXiv:1505.05245 and arXiv:2007.11150), r²SCAN put the d states of Zn and Cd 1.6 to 3.2 eV too high.", "Energies are from the valence-band top, and states are counted down to −17 eV. A shell may have gaps between its marks, so its centre is a mean and needn't be a level. Weight in a distant band can pull a mark far out, and the centre too.", "The shares of the highest filled and the lowest empty state are means over any states that are degenerate with them. Those within 0.3 eV can differ, since a flatter band nearby can outweigh that state.", "The empty d shell of Ra is projected on for the shares, and not for the counts.", "The d shell of Ra is wide enough to take in part of the neighbours' states, so its weight in the filled states can be too high.", "The values leave out spin–orbit coupling.", "The remaining notes are on the crystal's structure and ground state.", "Nearly all the compounds of Ra from which the hull is built are copies of like elements' compounds, so a missing competing phase is likelier than usual."], "caution": "Some of these results are doubtful; see the notes after them.", "values": {"filled_shells": {"Cd 4d": {"electrons_per_atom": 10.0, "centre_eV": -9.05, "lower_mark_eV": -9.6, "upper_mark_eV": -8.4}, "P 3p": {"electrons_per_atom": 4.7, "centre_eV": -2.37, "lower_mark_eV": -5.6, "upper_mark_eV": -0.9}}, "shares_within_0.3_eV_of_the_valence_band_top_percent": {"P 3p": 76, "Ra 6d": 18, "Cd 4d": 1, "the rest": 5}, "shares_within_0.3_eV_of_the_conduction_band_bottom_percent": {"Ra 6d": 32, "P 3p": 26, "Cd 4d": 1, "the rest": 41}, "shares_of_the_highest_filled_state_percent": {"P 3p": 84, "Ra 6d": 12, "Cd 4d": 1, "the rest": 3}, "shares_of_the_lowest_empty_state_percent": {"Ra 6d": 28, "P 3p": 20, "Cd 4d": 1, "the rest": 51}}, "structure": {"cell": {"a": 17.337, "b": 4.493, "c": 12.662, "beta": 126.8}, "sites": [["Ra", "4i", 0.1115, 0, 0.4555], ["Ra", "4i", 0.2276, 0, 0.8292], ["Cd", "4i", 0.0892, 0, 0.1475], ["Cd", "4i", 0.4607, 0, 0.1821], ["P", "4i", 0.1102, 0, 0.9566], ["P", "4i", 0.3539, 0, 0.7114], ["P", "4i", 0.4372, 0, 0.3911]], "relaxed_in": "r²SCAN+rVV10", "starting_structure": "a guess, made by putting other elements into another crystal's structure, with its cell estimated from like compounds, by learned potentials and a fit to DFT's volumes"}, "ground_state": {"method": "r²SCAN+rVV10", "program": "our DFT code", "energy_above_hull_meV_per_atom": 3, "magnetic_order": "none"}, "notes_on_the_results": {"notes": ["The rest of the states lies in shells that aren't named, such as most elements' outer s, or in no orbital, as between the atoms. At the conduction-band bottom it is so large that the named shells are a poor description. Most metals' empty p shells aren't projected on, so their neighbours' counts and shares take in part of that weight.", "The remaining notes are on the crystal's structure and ground state.", "In r²SCAN+rVV10, a gap as narrow as this crystal's is often half the real one, or less."]}, "run_times": {"this_property": ["Our DFT code, r²SCAN+rVV10 single point with density of states, 2 runs (14 atoms, 7×7×7 k-mesh, 13×13×13 k-mesh for the density of states): 4.0 to 4.9 min each on 16 vCPUs (Intel Xeon).", "Of these, the runs added for the analysis of the shells (methods run: r²SCAN+rVV10) used 78 vCPU-minutes.", "Of these, the runs added for the analysis of the band edges (methods run: r²SCAN+rVV10) used 65 vCPU-minutes.", "A calculation may also rest on runs that weren't added for it."]}}